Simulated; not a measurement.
{"formula": "InRuO4", "space_group": "P2_1/c", "property": "band gap and magnetic moments under pressure", "method": {"name": "r²SCAN, from cells of slightly less and more volume with the shape and atoms relaxed, at 0 K", "program": "dft", "known_error": "In our tests of r²SCAN on nine mostly stiff crystals without moments, the gap's dE/d ln V was on average 1.0 eV from the measured one and its dE/dP 7 meV per GPa, though a soft crystal's error per GPa can be many times that, and those tests say nothing of a magnet's slopes."}, "notes": ["The remaining notes are on the crystal's structure and ground state.", "r²SCAN can choose the wrong magnetic order, or give one to a crystal that really has none."], "caution": "Some of these results are doubtful; see the notes after them.", "structure": {"cell": {"a": 5.678, "b": 4.74, "c": 5.579, "beta": 110.56}, "sites": [["In", "2a", 0, 0, 0], ["Ru", "2d", 0.5, 0, 0.5], ["O", "4e", 0.1721, 0.1656, 0.377], ["O", "4e", 0.3704, 0.7123, 0.679]], "relaxed_in": "r²SCAN", "starting_structure": "a calculated one from the Alexandria database"}, "values": {"gap_slope_with_pressure_meV_per_GPa": -3.6, "gap_slope_with_log_volume_eV": 0.69, "least_direct_gap_slope_with_log_volume_eV": 0.42, "log_moment_slope_with_log_volume": 0.59, "hydrostatic_bulk_modulus_GPa": 195}, "ground_state": {"method": "r²SCAN", "program": "dft", "energy_above_hull_meV_per_atom": 5, "band_gap_eV": 0.63, "magnetic_order": "antiferromagnetic"}, "notes_on_the_results": {"notes": ["With 2% less and more volume (steps of 0.02 in ln V), and the shape and atoms relaxed, in the same magnetic order, the pressure changes by +4.08 and −3.74 GPa, which is a bulk modulus of 195 GPa. Each 1% of volume changes a by 0.47%, b by 0.27% and c by 0.39%, and the angles too.", "The r²SCAN gap changes by −14 meV when squeezed and by +14 meV when stretched, so dE/d ln V is 0.69 eV and dE/dP is −3.6 meV per GPa.", "The least direct gap changes by −8 meV when squeezed and by +9 meV when stretched, so its dE/d ln V is 0.42 eV and its dE/dP is −2.1 meV per GPa.", "The integral of the spin density's size, which is 0.43 μB per atom, changes by −1.19% when squeezed and by +1.19% when stretched, so d ln m/d ln V is 0.59.", "A slope of under 1 eV in the volume is within the method's error, so even its sign is unsure.", "The remaining notes are on the crystal's structure and ground state.", "Without a U, the gap in r²SCAN of a compound with moments on an open d shell can be several times too narrow.", "The ground state leaves out spin–orbit coupling, which is strong on Ru, and can change or remove the moments, and with them the order and any gap."]}, "run_times": {"this_property": ["r²SCAN relaxation in a fixed cell, 9 runs (24 atoms, 144 k-points, spin-polarised): from 20 s (1 step) to 35 s (4 steps) on 16 vCPUs (AMD EPYC), summing to 4.1 min.", "r²SCAN single point with band energies, 3 runs (24 atoms, 144 k-points, spin-polarised): from 19 s (bands at 29 k-points) to 23 s (bands at 45 k-points) on 16 vCPUs (AMD EPYC), summing to 61 s.", "Together these used 82 vCPU-minutes."]}}